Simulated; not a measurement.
{"formula": "Ba2InSbSe5", "space_group": "Cmc2_1", "property": "lattice thermal conductivity", "of": {"temperature_K": 300}, "method": {"name": "harmonic phonons by finite displacements in r²SCAN+rVV10", "program": "Our DFT code for the forces and phonopy 4.13 for the interpolation, with our own scripts for the force constants and sums", "known_error": "In our tests of r²SCAN, 11 of 136 crystals with a measured structure had an imaginary mode, and in 7 crystals whose lowest mode was at 20i to 73i cm⁻¹, VASP's lay within 9 cm⁻¹ of it."}, "notes": ["Wavevectors q are in the reciprocal axes of the conventional cell.", "The values leave out spin–orbit coupling.", "The remaining notes are on the crystal's structure and ground state.", "Without spin–orbit coupling, a narrow gap in r²SCAN+rVV10 of a compound of Sb, Te, Hg or Tl can be too wide as well as too narrow."], "structure": {"cell": {"a": 4.304, "b": 19.022, "c": 13.157}, "sites": [["Ba", "4a", 0, 0.1134, 0], ["Ba", "4a", 0, 0.1297, 0.3788], ["In", "4a", 0, 0.4393, 0.2418], ["Sb", "4a", 0, 0.218, 0.6658], ["Se", "4a", 0, 0.0439, 0.6306], ["Se", "4a", 0, 0.2836, 0.0252], ["Se", "4a", 0, 0.3104, 0.3213], ["Se", "4a", 0, 0.3545, 0.687], ["Se", "4a", 0, 0.4963, 0.9121]], "relaxed_in": "r²SCAN+rVV10", "starting_structure": "a measured one from the Crystallography Open Database"}, "values": {"conductivity_W_per_m_K": null}, "ground_state": {"method": "r²SCAN+rVV10", "program": "our DFT code", "energy_above_hull_meV_per_atom": 0, "magnetic_order": "none"}, "notes_on_the_results": {"notes": ["No conductivity was calculated, since the Boltzmann equation needs every phonon to be real.", "There are imaginary modes at 6 of the 6 wavevectors that were calculated. The lowest calculated mode is 39i cm⁻¹ at q = (1/2, 1/2, 1/2). It has 57% of its kinetic energy on Se and 36% on Sb. Se moves furthest. So the crystal would distort at 0 K, unless zero-point motion prevents it. Heat can make such a structure stable, which harmonic phonons can't show."]}, "run_times": {"this_property": ["Our DFT code, r²SCAN+rVV10 single point, 145 runs: from 23 s (18 atoms, 64 k-points) to 65 s (36 atoms, 32 k-points) on 16 vCPUs (AMD EPYC), summing to 1.7 h.", "Our DFT code, r²SCAN DFPT permittivity and Born charges with their ground state (18 atoms, 40 k-points, further k-points of its own for the field's response): 2.2 min on 16 vCPUs (AMD EPYC).", "phonopy, phonon spectrum and thermal properties from given force constants (18 atoms): 4 s on 4 vCPUs (AMD EPYC).", "phonopy, phonon density of states from given force constants (18 atoms): 2 s on 4 vCPUs (AMD EPYC).", "Together these used 28 vCPU-hours."]}}